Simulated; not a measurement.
{"formula": "CaBi2HfO6", "space_group": "R3", "property": "large polarons", "method": {"name": "r²SCAN, by Fröhlich's model and Feynman's solution of it, from the band masses, the Born charges and the vibrations at Γ", "program": "dft", "known_error": "In our tests on six simple semiconductors and halides, the electrons' coupling lay within 20% of the value that follows from measurements in five (listed by Devreese, arXiv:cond-mat/0004497) and was half of it in CuCl (whose measured phonon we took from memory), and holes, edges of d or f bands and compounds of Pb, Bi or Po weren't tested."}, "notes": ["Spin–orbit coupling is left out. Where an edge is made of the levels of Bi or Hf, other than s levels, it can change that carrier's mass severalfold, and the other values change with the mass.", "Masses are in electron masses, at the polar phonons' energy from each band edge, and α is the Fröhlich coupling. The model leaves out short-range forces, which can trap a carrier whatever its α.", "Here k is in the reciprocal vectors of the cell that is given.", "The remaining notes are on the crystal's structure and ground state.", "With spin–orbit coupling a gap in r²SCAN is usually too narrow, so it needn't be nearer the real one than the gap without."], "caution": "Some of these results are doubtful; see the notes after them.", "values": {"electron_frohlich_coupling": 2.56, "electron_polaron_binding_meV": 149, "electron_polaron_mass_m_e": 1.5, "hole_frohlich_coupling": null, "hole_polaron_binding_meV": null, "hole_polaron_mass_m_e": null, "mean_longitudinal_polar_phonon_meV": 56}, "structure": {"cell": {"a": 5.913, "c": 14.847}, "sites": [["Ca", "3a", 0, 0, 0], ["Bi", "3a", 0, 0, 0.2172], ["Bi", "3a", 0, 0, 0.7148], ["Hf", "3a", 0, 0, 0.5053], ["O", "9b", 0.0123, 0.4195, 0.78], ["O", "9b", 0.0284, 0.7519, 0.6079]], "relaxed_in": "r²SCAN", "starting_structure": "a calculated one from the Alexandria database"}, "ground_state": {"method": "r²SCAN", "program": "dft", "energy_above_hull_meV_per_atom": 54, "magnetic_order": "none"}, "notes_on_the_results": {"notes": ["ε∞ is 5.02 and ε₀ is 32.3, and 1/ε∞ − 1/ε₀, as a mean over directions, is 0.168. The longitudinal polar modes that screen most lie between 30 and 75 meV.", "Electrons, at the zone-boundary point k = (0, 0.5, 1): the conductivity mass is 0.85, and α uses ⟨√m⟩² = 0.90. Summed over the polar modes, α is 2.56, and with a mean phonon of 56 meV the length √(ħ/2mω) is 8.7 Å. The polaron is bound by 149 meV, and its mass is 1.5.", "Holes, at a point near k = (0.33, 0, 1.48): the conductivity mass is 4.3, and α uses ⟨√m⟩² = 7.5. Summed over the polar modes, α is 7.41, and with a mean phonon of 56 meV the length √(ħ/2mω) is 3.0 Å. The polaron is bound by 489 meV, and its mass is 300. With the band's anisotropy, the coupling is taken to add to the polaron's mass as α = 9.17 would in a round band. By direction and band, the masses run from about 2.9 to 18 or more, so one mass stands for them only roughly. The polaron's binding and mass are unsure, since so strongly coupled a carrier may well trap itself and hop, which a large polaron's model doesn't describe. None of these numbers for the holes counts as a value, since in r²SCAN another valley at a point near k = (0, 0, 1.5), or a flat stretch of the band, lies within 0.05 eV of their edge, and the model leaves that out.", "The remaining notes are on the crystal's structure and ground state.", "Without spin–orbit coupling, a wide gap in r²SCAN of an oxide of Bi is typically within about 10% of the measured edge of absorption."]}, "run_times": {"this_property": ["r²SCAN DFPT Γ-point phonons, permittivity and Born charges with their ground state (10 atoms, 4×4×4 k-mesh, further k-points of its own for the field's response): 26 s on 16 vCPUs (AMD EPYC).", "r²SCAN single point with band energies, 2 runs (10 atoms, 4×4×4 k-mesh): 27 s (bands at 189 k-points) and 30 s (bands at 393 k-points) on 16 vCPUs (Intel Xeon).", "r²SCAN single point with band energies, 4 runs (10 atoms, 4×4×4 k-mesh): from 10 s to 19 s (both of those: bands at 10 k-points) on 4 vCPUs (Intel Xeon), summing to 56 s.", "Together these used 26 vCPU-minutes."]}}